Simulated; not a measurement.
{"formula": "Sr2CaBiN", "space_group": "P4/mmm", "property": "quasiparticle band gap", "method": {"name": "G₀W₀ from r²SCAN, without phonons or spin–orbit coupling, but for the values that name the coupling", "program": "dft", "known_error": "In our tests on nine simple compounds of Tl, Pb or Bi, G₀W₀ from r²SCAN was 0.3 eV too wide on average with spin–orbit coupling."}, "notes": ["For the gap with spin–orbit coupling, each band edge is moved as the coupling moves it in r²SCAN.", "The DFT code gives the quasiparticle levels, and our own scripts extrapolate them in plane waves and k-points and interpolate them onto a denser mesh of k-points.", "The remaining notes are on the crystal's structure and ground state.", "The ground state's two gaps alone don't show whether spin–orbit coupling has inverted the bands."], "caution": "Some of these results are doubtful; see the notes after them.", "structure": {"cell": {"a": 5.196, "c": 4.903}, "sites": [["Sr", "2e", 0, 0.5, 0.5], ["Ca", "1a", 0, 0, 0], ["Bi", "1c", 0.5, 0.5, 0], ["N", "1b", 0, 0, 0.5]], "relaxed_in": "r²SCAN+rVV10", "starting_structure": "a calculated one from the Alexandria database"}, "values": {"band_gap_eV": 0.88, "gap_type": "direct", "valence_top_at": "Γ", "conduction_bottom_at": "Γ", "least_direct_gap_eV": 0.88, "numerical_error_eV": 0.06, "quasiparticle_weight_at_valence_top": 0.72, "quasiparticle_weight_at_conduction_bottom": 0.76, "gap_between_the_same_states_in_r²SCAN_eV": 0.4, "gap_between_the_same_states_with_bare_exchange_eV": 5.9, "band_gap_with_spin_orbit_eV": 0.57, "least_direct_gap_with_spin_orbit_eV": 0.57}, "ground_state": {"method": "r²SCAN+rVV10", "program": "dft", "energy_above_hull_meV_per_atom": 16, "band_gap_eV": 0.37, "band_gap_with_spin_orbit_eV": 0.07, "magnetic_order": "none"}, "notes_on_the_results": {"notes": ["Those differ slightly, which adds to the error of any difference between the runs, and can by itself fail a check.", "G₀W₀ starts from r²SCAN without rVV10, whose gap on this structure is 0.40 eV.", "On 250 k-points, with the screening and the empty bands cut off at 100 eV, G₀W₀'s gap is an unconverged 0.46 eV. Extrapolating the mesh, from 125 and 250 points, changes that by +0.03 eV. Extrapolating the basis, by runs with harder PAW files and cutoffs of up to 400 eV on a coarser mesh, and by a remainder that is fitted to higher cutoffs in small cells, changes it by +0.39 eV. The numerical error is about ±0.06 eV, mostly from the basis.", "With the coupling, r²SCAN's least direct gap is 0.10 eV. Its bands are taken not to be inverted, since the states on the gap's two sides don't exchange their weights on the elements."]}, "run_times": {"this_property": ["G₀W₀@r²SCAN quasiparticle energies with their ground state, 3 runs (5 atoms): from 24 s (4 k-points, 666 bands, 165 eV screening cutoff) to 64 s (4 k-points, 1,289 bands, 260 eV screening cutoff) on 4 vCPUs (Intel Xeon), summing to 1.9 min.", "G₀W₀@r²SCAN quasiparticle energies with their ground state, 3 runs (5 atoms): from 15 s (5×5×5 k-mesh, 326 bands, 100 eV screening cutoff) to 56 s (4 k-points, 2,433 bands, 400 eV screening cutoff) on 16 vCPUs (Intel Xeon), summing to 1.9 min.", "G₀W₀@r²SCAN quasiparticle energies with their ground state (5 atoms, 4 k-points, 326 bands, 100 eV screening cutoff): 21 s on 4 vCPUs (Intel Xeon).", "r²SCAN+rVV10 single point with band energies (5 atoms, 180 k-points, bands at 34 k-points): 14 s on 4 vCPUs (Intel Xeon).", "r²SCAN single point, 2 runs (5 atoms): 6 s (72 k-points) and 7 s (288 k-points) on 4 vCPUs (AMD EPYC).", "r²SCAN single point with band energies, 2 runs (5 atoms, 180 k-points): 8 s (bands at 3 k-points) and 10 s (bands at 100 k-points) on 4 vCPUs (AMD EPYC).", "r²SCAN+SOC single point with band energies (5 atoms, 108 k-points, with a search for the band edges over many further k-points): 8 s on 16 vCPUs (Intel Xeon).", "r²SCAN+SOC single point with band energies (5 atoms, 108 k-points, bands at 6 k-points): 20 s on 4 vCPUs (Intel Xeon).", "r²SCAN single point with band energies (5 atoms, 108 k-points, bands at 6 k-points): 10 s on 4 vCPUs (Intel Xeon).", "Together these used 46 vCPU-minutes."]}}